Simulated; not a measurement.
{"material": "amorphous Ga₂₁Te₇₉", "family": "selector and phase-change alloys", "design": {"base": "Te", "second": "Ga", "second_percent": 21, "third": null, "third_percent": 0, "fourth": null, "fourth_percent": 0}, "nominal_atomic_percent": {"Ga": 21.0, "Te": 79.0}, "method": "One cell of this glass. A learned potential (a NEP) made a melt of about 100 atoms at 1400 K. The DFT code then cooled it on r²SCAN+rVV10's own forces, from 1200 to 300 K at 14 K/ps under 0.3 GPa, at Γ, with large-core PAW datasets, a cutoff of 300 eV, a smearing of 0.15 eV, steps of 12 fs and a loose convergence of the electrons. It then relaxed the atoms and the volume at 0 K, with its usual datasets. One cell's values scatter about the glass's. The load was chosen to bring six trial glasses near their measured densities when a learned potential cooled them. So fast a quench leaves more disorder than a real glass has, and the composition may really crystallise or unmix. The DFT code calculated the cells in r²SCAN+rVV10 at Γ, without spin. A cell counts as relaxed if no force is over 0.15 eV/Å. A learned potential proposes how the ions follow a strain or a field, and directions in which it slides are pinned. That can leave one cell's modulus a fifth too high. The moduli are Voigt's averages, an upper bound. Neighbours are counted within 0.4 Å of the sum of their covalent radii but not across four-membered rings, and their means are over the atoms. The mean bond length averages each kind of bond's median. The formation energy is from the elements' crystals, in the same build and at the same cutoff but on their own k-meshes, with no correction. The electrons' responses are plain r²SCAN's. ε∞ and the Born charges are by perturbation theory, on a shifted 2×2×2 mesh. The spectrum is the DFT code's, of independent electrons on a 2×2×2 mesh, with the empty bands raised by HSE06's shift. Tauc's line is fitted where α is 100,000 to 400,000 per cm. The index is at 1550 nm, from that spectrum alone. The index leaves out the defects' absorption, below the Tauc gap or under 0.25 eV in r²SCAN. From that cut up to the foot of the range of Tauc's fit, or to 0.2 eV above the cut if that is higher, ε₂ is capped by a curve of Tauc's form, (1 − cut/E)², which is scaled to meet the spectrum there, so that ε₂ falls to zero with no step. That shape is a choice. The cut, and the share of ε₂ that the cap keeps, are the whole glass's. A nearly gapless cell's index can be a fifth from the others'. The gap between a cell's HSE06 levels is left out where its gap at Γ in r²SCAN+rVV10 is under 0.25 eV, as such a cell may have a lower state with spin.", "check_against_measurements": "None of these values has been checked against measurements.", "atoms_in_the_cell": {"Ga": 20, "Te": 77}, "density_g_per_cm3": 5.455, "youngs_modulus_gpa": null, "mean_coordination": 2.763, "mean_bond_length_angstrom": 2.715, "formation_energy_ev_per_atom": -0.089, "refractive_index": 3.864, "tauc_gap_ev": 0.876, "bulk_modulus_gpa": null, "shear_modulus_gpa": null, "hse06_gap_between_levels_at_gamma_ev": null, "failures": ["It gave no response to a field. Its gap in r²SCAN is under 0.25 eV, at Γ or on a 2×2×2 mesh, which is too narrow for a response to a field."], "structure_relaxed_by_dft": {"cubic_cell_side_angstrom": 15.06, "positions_angstrom": {"Ga": [[11.324, 8.282, 3.202], [7.856, 10.197, 14.64], [11.697, 4.599, 12.118], [0.782, 14.511, 14.371], [3.939, 5.545, 9.239], [13.929, 2.441, 5.824], [9.206, 3.111, 9.256], [14.474, 2.493, 1.808], [5.752, 6.985, 7.117], [12.873, 13.322, 10.127], [6.198, 13.184, 7.039], [11.344, 14.955, 6.808], [3.173, 2.05, 1.786], [4.027, 7.552, 12.831], [11.248, 11.765, 1.689], [9.481, 2.364, 13.595], [0.94, 11.025, 10.986], [0.215, 6.751, 11.137], [10.142, 12.628, 12.475], [13.79, 9.419, 8.118]], "Te": [[6.92, 2.242, 13.879], [2.711, 4.416, 0.601], [5.074, 2.007, 3.525], [5.828, 10.142, 3.868], [9.241, 12.426, 15.029], [6.99, 10.884, 8.085], [0.18, 8.808, 2.175], [2.905, 2.906, 13.276], [13.601, 8.593, 4.451], [9.808, 10.417, 3.478], [12.613, 3.952, 7.5], [8.594, 8.023, 0.905], [7.964, 9.617, 12.072], [10.821, 6.696, 10.803], [10.422, 4.72, 14.452], [6.11, 14.076, 12.85], [3.631, 0.781, 7.037], [11.439, 8.875, 7.131], [3.165, 6.855, 7.131], [10.385, 2.372, 6.934], [2.652, 5.696, 11.554], [11.619, 8.04, 0.581], [0.899, 3.498, 8.863], [3.915, 13.241, 5.518], [10.715, 13.26, 8.675], [2.383, 8.565, 14.539], [2.347, 10.356, 8.895], [7.611, 0.152, 6.15], [10.424, 6.01, 4.046], [3.288, 0.475, 14.71], [8.941, 6.813, 12.941], [9.856, 14.234, 4.748], [5.762, 6.028, 14.089], [0.34, 8.996, 12.731], [0.461, 10.977, 6.935], [1.425, 13.538, 11.854], [14.901, 12.683, 3.144], [10.485, 0.84, 0.445], [13.946, 14.925, 6.458], [9.119, 5.627, 8.449], [4.781, 9.159, 10.944], [13.159, 5.442, 3.96], [14.01, 1.302, 14.609], [4.407, 4.632, 4.194], [3.232, 9.915, 4.666], [0.01, 14.552, 9.271], [6.773, 13.454, 1.701], [6.234, 6.967, 9.803], [7.051, 4.727, 6.585], [4.502, 13.999, 8.913], [12.466, 13.879, 2.66], [4.215, 13.843, 2.796], [7.27, 8.966, 6.09], [13.461, 10.732, 10.41], [6.704, 3.75, 11.521], [14.586, 6.978, 8.668], [8.04, 1.051, 1.758], [14.734, 2.117, 10.848], [6.925, 1.893, 9.468], [10.773, 2.265, 11.224], [3.615, 2.85, 9.244], [5.685, 7.412, 1.443], [5.407, 10.664, 0.431], [6.833, 5.872, 3.717], [10.687, 10.124, 12.008], [12.459, 2.63, 3.559], [1.181, 1.159, 3.294], [1.346, 3.129, 5.246], [8.084, 13.461, 11.01], [2.311, 7.557, 3.456], [0.053, 5.02, 1.529], [4.36, 11.947, 13.209], [14.266, 4.672, 12.522], [12.983, 10.427, 0.268], [0.806, 12.242, 0.609], [12.366, 13.941, 12.579], [10.74, 11.405, 6.084]]}}, "notes_on_the_results": {"why_null": "Values of hse06_gap_between_levels_at_gamma_ev that aren't known to be sound are left out. Values of youngs_modulus_gpa, bulk_modulus_gpa and shear_modulus_gpa that aren't known to be sound are left out."}, "run_times": ["melt and quench on a learned NEP in LAMMPS, and an anneal on PET-MAD-S 1.6, of which only 4 hot melts are used here, 6 runs (97 to 104 atoms): 802 to 1,197 s each on 4 vCPUs (AMD EPYC).", "r²SCAN+rVV10 dynamics in the DFT code, for one of a quench's four stages, 16 runs (97 to 104 atoms): 160 to 202 s each on one H100.", "r²SCAN+rVV10 relaxation, 4 runs (97 to 104 atoms): 118 to 466 s each on 8 vCPUs (AMD EPYC, Intel Xeon).", "r²SCAN optical spectrum and HSE06 levels in the DFT code, 4 runs (97 to 104 atoms): 131 to 295 s each on 16 vCPUs (AMD EPYC, Intel Xeon).", "r²SCAN+rVV10 elastic constants in the DFT code, with the ions' moves proposed by the learned potential PET-MAD-S 1.6, 4 runs (97 to 104 atoms): 211 to 283 s each on 16 vCPUs (AMD EPYC, Intel Xeon).", "r²SCAN response to a field in the DFT code, 3 runs (97 to 104 atoms): 24 to 29 s each on one H100.", "r²SCAN+rVV10 force constants in the DFT code, along moves proposed by the learned potential PET-MAD-S 1.6, 3 runs (97 to 104 atoms): 123 to 371 s each on 16 vCPUs (AMD EPYC, Intel Xeon)."]}